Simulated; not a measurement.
{"formula": "TaAu3", "space_group": "P-6m2", "property": "orbital make-up of the electronic states", "method": {"name": "r²SCAN, with Löwdin's projections of the states", "program": "our DFT code", "known_error": "In our tests on 61 crystals, our DFT code and VASP agreed within 0.05 eV on a centre and 1 point on a share nine times in ten, but another choice of orbitals often changes a share by 10 to 60% of itself, and typically moves a centre by 0.1 eV, or by 0.3 for an early metal's d and 0.7 for a metal's p."}, "notes": ["Our DFT code projects the states on free atoms' orbitals, made orthogonal by Löwdin's method, and our own script averages over energy, so counts and shares are approximate.", "A shell's centre is the mean energy of the middle 80% of its filled states, over all its element's atoms, and its marks are the means around their 10% and 90% points. Its count includes its share of the bonds, so a formally empty shell has one too.", "Energies are from the Fermi level, and states are counted down to −12 eV, or −17 for Ta 5d. A shell may have gaps between its marks, so its centre is a mean and needn't be a level. Weight in a distant band can pull a mark far out, and the centre too.", "Densities of states are of both spins, and are converged to about 5%, except beside narrow peaks and in dips. Those at the Fermi level are averaged over about 0.1 eV, so beside a steep edge they take in its tail.", "The rest of the states lies in shells that aren't named, such as most elements' outer s, or in no orbital, as between the atoms. Most metals' empty p shells aren't projected on, so their neighbours' counts and shares take in part of that weight.", "These states are calculated without spin–orbit coupling, which would split Au 5d and Ta 5d."], "caution": "The crystal's structure or ground state is in some doubt; see the notes after the results.", "structure": {"cell": {"a": 2.941, "c": 9.42}, "sites": [["Ta", "1a", 0, 0, 0], ["Au", "1b", 0, 0, 0.5], ["Au", "2h", "1/3", "2/3", 0.2419]], "relaxed_in": "r²SCAN", "starting_structure": "a calculated one from the Alexandria database"}, "values": {"filled_shells": {"Ta 5d": {"electrons_per_atom": 4.0, "centre_eV": -2.59, "lower_mark_eV": -6.2, "upper_mark_eV": -0.4}, "Au 5d": {"electrons_per_atom": 9.7, "centre_eV": -4.72, "lower_mark_eV": -6.6, "upper_mark_eV": -2.6}}, "states_at_the_fermi_level_per_eV_per_atom": 0.43, "mean_states_per_eV_per_atom_in_ranges_from_the_fermi_level": {"−1.5 to 0 eV": 0.54, "−0.3 to 0 eV": 0.51, "0 to 0.3 eV": 0.37, "0 to 1.5 eV": 0.51}, "shares_at_the_fermi_level_percent": {"Ta 5d": 49, "Au 5d": 15, "the rest": 36}, "states_at_the_fermi_level_per_eV_per_atom_of_its_element": {"Ta 5d": 0.84, "Au 5d": 0.087}}, "ground_state": {"method": "r²SCAN", "program": "our DFT code", "energy_above_hull_meV_per_atom": 63, "magnetic_order": "none"}, "notes_on_the_results": {"notes": ["Within 1.5 eV of the Fermi level the density of states, per eV and atom and averaged over about 0.1 eV, is highest (0.80) at +0.85 eV. It stays above half of that from +0.28 to +1.13 eV. Within 1.5 eV of the Fermi level it is lowest (0.31) at −0.65 eV.", "The remaining notes are on the crystal's structure and ground state.", "Another structure of this formula, one from Alexandria in space group P4/mmm, lies 61 meV per atom below the crystal."]}, "run_times": {"this_property": ["Our DFT code, r²SCAN single point with density of states (4 atoms, 784 k-points, 4,732-point k-mesh for the density of states): 36 s on 4 vCPUs (Intel Xeon)."]}}